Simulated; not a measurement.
{"material": "amorphous SiO₂/largely crystalline HfO₂ with an oxide layer of 75% Rb and 25% Nb", "family": "dipole layers between amorphous silica and largely crystalline hafnia", "design": {"dopant": "Nb", "codopant": "Rb", "share": 75}, "added_cations_1e14_per_cm2": {"Nb": 1.81, "Rb": 5.44}, "method": "Learned potentials made this structure. NEP89 quenched the two films, and PET-MAD relaxed them, and then, with every mass set to 25 u, melted the middle of the stack at 5000 K, held it at 3200 K for 4.5 ps, cooled it to 1400 K in 9 ps and then to 100 K, and relaxed it. r²SCAN at 500 eV (PAW, Γ point, dipole correction) then relaxed it for up to 12 steps, towards 0.12 eV/Å. Atoms tagged 0 stayed where the potentials put them, and those tagged 2 moved as one body. The undoped stacks' and crystalline oxides' values were calculated beforehand in the DFT code, with the same PAW files. A threshold shift is the vacuum step of a blank, which is the same stack with a layer of HfO₂, less this stack's.", "check_against_measurements": "This method missed its check: for six elements, differences between mean shifts were 0.32 V off, where 0.25 was allowed and predicting no change gives 0.44. That supports a large change's direction, and not its size. The other quantities are unchecked. No measured shift was compared for Nb. No measured shift was compared for Rb.", "limits": "There is no silicon channel, gate metal or fixed charge, and the layer was put at the interface by hand. The potentials have no explicit long-range electrostatics. PET-MAD's energies favour large dipoles more than r²SCAN's do, so it probably exaggerates differences between layers. The slab's free faces can set its gap. The melt's height is fixed by an assumed volume for each oxide, which the added thickness mostly repeats.", "note": "This is one small glass. Its step scatters from glass to glass by 0.6 to 1.2 V, depending on the layer, so only the mean of many is a prediction. A state's shares are as the DFT code divides it among the atoms, and another division would give other shares.", "zero_of_the_shifts": "The blank only adds HfO₂ to HfO₂, which should shift nothing, yet its vacuum step lies 0.26 ± 0.05 V from that of the stack with no layer, for an unknown cause. So the zero of these shifts is unsure by about that much, and those from the blank were mostly more negative than the measured ones.", "threshold_shift_of_all_cells_V": {"mean": -1.664, "standard_error": 0.115, "cells": 126, "mean_from_the_stack_with_no_layer": -1.396}, "r2SCAN": {"vacuum_step_hafnia_less_silica_eV": 0.369, "slab_gap_eV": 3.54, "highest_filled_state_shares": {"O": 0.94, "Si": 0.0, "Hf": 0.03, "Rb": 0.02, "Nb": 0.01}, "lowest_empty_state_shares": {"O": 0.69, "Si": 0.27, "Hf": 0.0, "Rb": 0.04, "Nb": 0.0}, "threshold_shift_V": -2.224, "largest_force_left_eV_per_angstrom": 0.068, "dopants": {"Nb": {"effective_coordination_number": 4.41, "oxygen_bond_angstrom": 1.906, "share_of_its_oxygens_on_Si": 0.0, "share_of_its_oxygens_on_Hf": 0.8}, "Rb": {"effective_coordination_number": 5.33, "oxygen_bond_angstrom": 2.886, "share_of_its_oxygens_on_Si": 0.35, "share_of_its_oxygens_on_Hf": 0.62}}, "Si_O_Si_bridges": 47, "oxygens_on_one_Si": 2, "O_O_bonds": 0}, "structure_from_the_learned_potentials": {"cell_angstrom": [10.5, 10.5, 30.0], "elements": "O O O O O O O O O O Si O O Si O Si O Si Si Si O O Si O Si Si O O O O O O O O O Si Si Si Si O O O O Si Si Si Si O O O O O O Si O Si Si Si O Si Si O O O Si O O O O O O O Hf O O Hf O O O Hf Hf O Hf O Hf Hf Hf Hf O Hf O O Hf O O O Hf Hf Hf O O O O O O O O O O O O Hf Hf O Hf Hf O O O Hf O O Hf O O O O O Hf O O O O O O Hf O O Hf O O O O Hf O O O O Rb O O Rb Rb Rb Rb Nb Nb O Rb O", "tags": "0000001010011001100101110011100000010111111100110101001010111010101111111112112222111122112121221122222111122212112212111111212121221221221122221111111111111111", "positions_angstrom": [[5.554, 1.892, 6.452], [6.562, 4.452, 5.944], [10.26, 9.547, 7.89], [0.335, 1.472, 9.009], [4.855, 10.169, 7.817], [3.696, 0.195, 5.476], [9.696, 4.507, 11.852], [0.95, 10.071, 5.563], [1.504, 8.556, 12.538], [6.982, 8.707, 7.918], [5.445, 3.518, 6.747], [3.577, 7.507, 13.747], [4.668, 0.957, 11.748], [2.313, 3.588, 6.38], [0.058, 5.784, 8.155], [3.611, 6.919, 9.739], [2.348, 5.765, 12.305], [0.138, 5.9, 6.541], [1.889, 1.726, 8.612], [5.191, 7.764, 13.684], [4.656, 7.613, 8.722], [2.123, 6.897, 9.106], [2.655, 7.395, 12.44], [7.984, 3.719, 9.865], [2.177, 0.62, 5.936], [10.296, 10.442, 9.218], [7.169, 4.28, 12.276], [2.036, 0.69, 12.146], [8.825, 2.12, 11.825], [8.821, 9.131, 5.859], [3.919, 3.954, 6.289], [5.776, 3.847, 8.337], [0.394, 7.495, 6.191], [2.238, 0.575, 7.545], [6.264, 9.827, 5.677], [5.725, 10.174, 11.674], [7.304, 8.705, 6.304], [3.203, 1.57, 11.388], [0.832, 5.992, 9.54], [10.308, 6.436, 13.601], [8.881, 0.094, 10.004], [6.413, 5.759, 10.291], [3.516, 7.796, 11.107], [2.699, 4.662, 11.129], [7.601, 5.665, 6.387], [6.919, 4.729, 9.141], [8.711, 0.522, 11.562], [5.365, 9.116, 12.806], [7.612, 5.646, 8.009], [3.871, 5.356, 10.228], [9.173, 5.46, 5.94], [9.998, 10.389, 12.393], [2.057, 3.175, 7.928], [10.387, 9.056, 6.347], [0.852, 9.74, 10.252], [5.102, 0.3, 6.333], [6.862, 5.864, 11.846], [5.566, 8.991, 8.683], [1.396, 4.567, 10.172], [0.995, 9.922, 11.85], [8.426, 3.624, 11.423], [7.103, 7.134, 5.85], [5.732, 6.458, 12.806], [1.957, 2.213, 5.514], [9.782, 6.157, 12.16], [1.336, 4.87, 6.03], [5.752, 9.534, 10.194], [8.222, 6.705, 11.98], [3.078, 3.191, 11.806], [0.015, 6.696, 10.756], [2.939, 1.553, 9.817], [7.233, 0.151, 12.043], [2.673, 9.845, 17.463], [4.673, 10.302, 16.976], [6.485, 5.245, 18.424], [1.316, 7.258, 22.991], [2.856, 3.303, 18.213], [4.893, 2.728, 16.487], [8.316, 5.892, 24.467], [10.066, 4.592, 24.096], [4.818, 2.008, 22.994], [4.818, 5.889, 24.463], [10.369, 5.126, 20.228], [8.335, 1.64, 20.838], [2.994, 2.975, 20.209], [0.41, 8.304, 19.444], [6.564, 9.841, 24.093], [6.569, 4.596, 24.094], [1.934, 4.643, 20.512], [7.064, 8.824, 19.566], [6.564, 8.369, 22.701], [8.408, 4.59, 20.477], [1.315, 2.007, 22.995], [5.929, 2.5, 18.742], [1.315, 8.698, 24.516], [8.314, 0.639, 24.471], [4.853, 7.294, 16.887], [10.173, 0.742, 20.33], [10.064, 9.843, 24.094], [3.067, 3.118, 22.71], [10.066, 3.119, 22.708], [8.313, 8.698, 24.513], [4.819, 3.449, 24.521], [3.683, 6.098, 18.242], [1.162, 9.854, 20.639], [1.313, 7.035, 20.846], [4.954, 7.025, 20.881], [4.812, 0.639, 24.466], [10.066, 8.368, 22.704], [3.066, 8.37, 22.704], [3.221, 8.238, 16.419], [8.315, 7.257, 22.989], [3.232, 6.272, 20.191], [4.982, 5.442, 16.166], [4.815, 7.257, 22.989], [3.067, 4.592, 24.096], [7.082, 0.244, 18.608], [1.317, 5.888, 24.464], [7.769, 7.257, 20.664], [6.694, 5.552, 20.371], [10.108, 6.533, 18.88], [4.601, 1.854, 20.962], [4.802, 4.289, 17.857], [1.824, 0.965, 16.574], [8.317, 3.45, 24.521], [9.172, 9.421, 19.721], [10.063, 5.84, 22.509], [0.85, 8.92, 17.654], [8.316, 2.006, 22.996], [1.291, 1.999, 20.911], [1.315, 3.446, 24.524], [3.058, 0.591, 22.51], [5.464, 9.853, 20.384], [3.066, 5.842, 22.51], [10.062, 0.59, 22.511], [3.296, 10.055, 20.562], [4.816, 8.697, 24.517], [6.563, 0.591, 22.51], [6.426, 1.244, 20.254], [3.008, 0.767, 19.107], [1.313, 0.638, 24.468], [6.568, 5.841, 22.506], [6.569, 3.12, 22.707], [3.064, 9.844, 24.094], [2.989, 8.519, 19.326], [0.417, 3.4, 16.198], [10.383, 1.266, 18.426], [7.157, 1.235, 15.887], [0.541, 2.678, 13.717], [5.874, 7.824, 15.103], [6.452, 7.974, 17.967], [8.217, 6.539, 15.892], [1.395, 6.228, 16.138], [9.254, 10.192, 16.488], [8.39, 3.402, 17.706], [1.138, 2.509, 17.573], [5.849, 1.216, 17.109], [4.518, 4.479, 20.119], [5.118, 3.638, 14.077], [0.225, 3.75, 18.859]]}, "structure_after_r2SCAN": {"cell_angstrom": [10.5, 10.5, 30.0], "elements": "O O O O O O O O O O Si O O Si O Si O Si Si Si O O Si O Si Si O O O O O O O O O Si Si Si Si O O O O Si Si Si Si O O O O O O Si O Si Si Si O Si Si O O O Si O O O O O O O Hf O O Hf O O O Hf Hf O Hf O Hf Hf Hf Hf O Hf O O Hf O O O Hf Hf Hf O O O O O O O O O O O O Hf Hf O Hf Hf O O O Hf O O Hf O O O O O Hf O O O O O O Hf O O Hf O O O O Hf O O O O Rb O O Rb Rb Rb Rb Nb Nb O Rb O", "tags": "0000001010011001100101110011100000010111111100110101001010111010101111111112112222111122112121221122222111122212112212111111212121221221221122221111111111111111", "positions_angstrom": [[5.554, 1.892, 6.452], [6.562, 4.452, 5.944], [10.26, 9.547, 7.89], [0.335, 1.472, 9.009], [4.855, 10.169, 7.817], [3.696, 0.195, 5.476], [9.705, 4.528, 11.826], [0.95, 10.071, 5.563], [1.504, 8.599, 12.528], [6.982, 8.707, 7.918], [5.445, 3.518, 6.747], [3.535, 7.513, 13.731], [4.676, 0.948, 11.712], [2.313, 3.588, 6.38], [0.058, 5.784, 8.155], [3.607, 6.922, 9.74], [2.368, 5.75, 12.282], [0.138, 5.9, 6.541], [1.889, 1.726, 8.612], [5.138, 7.789, 13.711], [4.656, 7.613, 8.722], [2.139, 6.883, 9.059], [2.602, 7.39, 12.44], [7.975, 3.716, 9.861], [2.177, 0.62, 5.936], [10.296, 10.442, 9.218], [7.179, 4.306, 12.281], [2.031, 0.724, 12.124], [8.814, 2.136, 11.817], [8.821, 9.131, 5.859], [3.919, 3.954, 6.289], [5.776, 3.847, 8.337], [0.394, 7.495, 6.191], [2.238, 0.575, 7.545], [6.264, 9.827, 5.677], [5.73, 10.171, 11.673], [7.304, 8.705, 6.304], [3.216, 1.577, 11.378], [0.857, 5.984, 9.524], [10.471, 6.498, 13.48], [8.877, 0.109, 9.988], [6.425, 5.763, 10.3], [3.474, 7.792, 11.1], [2.723, 4.66, 11.117], [7.601, 5.665, 6.387], [6.919, 4.729, 9.141], [8.712, 0.541, 11.55], [5.356, 9.12, 12.803], [7.612, 5.646, 8.009], [3.883, 5.358, 10.203], [9.173, 5.46, 5.94], [9.995, 10.41, 12.37], [2.057, 3.175, 7.928], [10.387, 9.056, 6.347], [0.859, 9.748, 10.241], [5.102, 0.3, 6.333], [6.879, 5.89, 11.866], [5.566, 8.991, 8.683], [1.421, 4.564, 10.154], [0.993, 9.954, 11.842], [8.429, 3.644, 11.428], [7.103, 7.134, 5.85], [5.771, 6.506, 12.849], [1.957, 2.213, 5.514], [9.81, 6.178, 12.116], [1.336, 4.87, 6.03], [5.765, 9.528, 10.189], [8.248, 6.719, 11.97], [3.119, 3.194, 11.784], [0.015, 6.706, 10.694], [2.947, 1.556, 9.802], [7.24, 0.145, 12.039], [2.072, 10.155, 17.406], [4.071, 10.599, 16.896], [5.872, 5.538, 18.389], [0.679, 7.598, 22.966], [2.218, 3.622, 18.237], [4.182, 3.002, 16.485], [7.679, 6.233, 24.442], [9.429, 4.934, 24.07], [4.182, 2.349, 22.969], [4.182, 6.23, 24.438], [9.741, 5.483, 20.234], [7.692, 1.976, 20.799], [2.354, 3.359, 20.241], [-0.189, 8.652, 19.419], [5.927, 10.182, 24.068], [5.932, 4.937, 24.069], [1.304, 5.024, 20.491], [6.397, 9.157, 19.615], [5.928, 8.71, 22.676], [7.78, 4.938, 20.447], [0.678, 2.348, 22.97], [5.268, 2.836, 18.726], [0.678, 9.038, 24.491], [7.677, 0.98, 24.445], [4.284, 7.552, 16.829], [9.517, 1.06, 20.324], [9.427, 10.184, 24.069], [2.43, 3.459, 22.684], [9.43, 3.46, 22.682], [7.676, 9.039, 24.488], [4.183, 3.79, 24.495], [3.102, 6.439, 18.219], [0.516, 10.193, 20.627], [0.659, 7.378, 20.831], [4.335, 7.391, 20.85], [4.176, 0.98, 24.44], [9.429, 8.709, 22.679], [2.429, 8.711, 22.678], [2.682, 8.529, 16.348], [7.679, 7.598, 22.963], [2.608, 6.652, 20.167], [4.312, 5.688, 16.13], [4.178, 7.598, 22.964], [2.43, 4.934, 24.071], [6.415, 0.572, 18.608], [0.68, 6.229, 24.439], [7.137, 7.58, 20.643], [6.05, 5.871, 20.354], [9.484, 6.88, 18.87], [3.954, 2.207, 20.937], [4.159, 4.586, 17.846], [1.225, 1.282, 16.537], [7.68, 3.791, 24.495], [8.545, 9.749, 19.701], [9.426, 6.181, 22.483], [0.248, 9.237, 17.605], [7.679, 2.347, 22.97], [0.668, 2.332, 20.869], [0.679, 3.787, 24.498], [2.422, 0.932, 22.484], [4.793, 10.204, 20.388], [2.429, 6.183, 22.484], [9.425, 0.931, 22.485], [2.634, 10.376, 20.551], [4.179, 9.038, 24.492], [5.926, 0.932, 22.484], [5.771, 1.584, 20.247], [2.393, 1.018, 19.034], [0.676, 0.979, 24.443], [5.931, 6.182, 22.481], [5.932, 3.46, 22.681], [2.428, 10.185, 24.069], [2.31, 8.802, 19.337], [-0.209, 3.658, 16.188], [9.738, 1.577, 18.409], [6.506, 1.641, 15.879], [0.71, 2.839, 13.876], [5.66, 7.932, 15.19], [5.775, 8.279, 18.052], [7.778, 6.818, 16.675], [0.872, 6.486, 16.152], [8.641, 10.544, 16.397], [7.764, 3.599, 17.794], [0.501, 2.813, 17.594], [5.198, 1.535, 17.107], [3.898, 4.845, 20.118], [5.112, 3.79, 14.202], [-0.397, 4.097, 18.854]]}, "run_times": ["melt and quench of 2 cells with the learned potential PET-MAD, 64 runs (160 atoms): 2,134 to 6,205 s each on 4 vCPUs (AMD EPYC, Intel Xeon).", "r²SCAN relaxation, 126 runs (160 atoms): 122 to 906 s each on 16 vCPUs (AMD EPYC, Intel Xeon).", "HSE06 single point, 4 runs (160 atoms): 405 to 897 s each on 16 vCPUs (AMD EPYC, Intel Xeon)."]}